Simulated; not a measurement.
{"formula": "CuNiP2O7", "space_group": "C2", "property": "refractive index and optical absorption", "method": {"name": "r²SCAN+U by independent particles, moved to HSE06's gap, without excitons, local fields, phonons or spin–orbit coupling", "program": "dft", "known_error": "We have no test on magnets, and in our tests on 54 other crystals with direct gaps over 1.2 eV, it missed the refractive index measured below the gap by 3% on average."}, "notes": ["The onsets share the error of HSE06's gap. In our tests on 44 magnetic insulators of 3d metals, HSE06 missed the measured gap, mostly an edge of absorption, by 0.7 eV on average, and was usually too wide.", "The remaining notes are on the crystal's structure and ground state.", "r²SCAN binds monovalent Cu in oxides too weakly against divalent Cu and the metal, by about 0.1 eV for each Cu atom in our test against measurement. So it makes Cu₂O unstable against CuO and Cu, though the real one is stable.", "r²SCAN+U can choose the wrong magnetic order, or give one to a crystal that really has none."], "caution": "Some of these results are doubtful; see the notes after them.", "structure": {"cell": {"a": 6.587, "b": 8.198, "c": 4.51, "beta": 106.11}, "sites": [["Cu", "2a", 0, 0, 0], ["Ni", "2a", 0, 0.3746, 0], ["P", "4c", 0.2084, 0.6991, 0.4077], ["O", "2b", 0, 0.7418, 0.5], ["O", "4c", 0.1206, 0.1875, 0.282], ["O", "4c", 0.1941, 0.5412, 0.2371], ["O", "4c", 0.2314, 0.848, 0.2118]], "relaxed_in": "r²SCAN+U (U = 2.4 eV on Ni)", "starting_structure": "a calculated one from the Open Quantum Materials Database"}, "values": {"refractive_index_at_long_wavelengths": 1.76, "electronic_permittivity": 3.1, "refractive_index_at_589_nm": 1.8, "refractive_index_at_589_nm_by_polarisation": {"at 32° from a": 1.71, "at 48° from c": 1.83, "along b": 1.85}, "birefringence_at_long_wavelengths": 0.116, "birefringence_at_589_nm": 0.14, "abbe_number": 26, "onset_of_direct_absorption_at_1_per_μm_eV": 3.51, "onset_above_band_gap_eV": 0.01, "onset_of_direct_absorption_at_10_per_μm_eV": 3.64, "direct_absorption_at_589_nm_per_μm": 0, "efficiency_of_an_ideal_solar_cell_0.5_μm_thick_by_direct_absorption_percent": 1.2}, "ground_state": {"method": "r²SCAN+U", "program": "dft", "energy_above_hull_meV_per_atom": 19, "magnetic_order": "antiferromagnetic"}, "notes_on_the_results": {"notes": ["Every transition is moved up by 2.18 eV, which makes the least direct gap 3.51 eV, as in HSE06. That is also its band gap, to within 0.02 eV.", "The transition across r²SCAN+U's least direct gap is weak: its Kane energy 2|p|²/m is 0.02 eV, as a mean over polarisations. No transition at that point up to 3.0 eV higher has a mean Kane energy of 1 eV.", "The polarisations' onsets lie close together: their spread, from where one reaches 1 per μm to where all do, is 0.06 eV.", "Up to 11 eV, the mean ε₂, smoothed, has peaks of 1.2 at 4.6 eV and 0.96 at 7.7 eV.", "The shift exceeds the gap that it corrects, so the strength of the absorption near the edge is uncertain. Where that absorption is strong, the index is uncertain too, even at long wavelengths. In a magnet one shift for all transitions is crude, and those within an ion's own shell, which colour many such crystals, are missing.", "The remaining notes are on the crystal's structure and ground state.", "The crystal lies 19 meV per atom above another structure of this formula, one built by analogy with a form of CuZnP₂O₇, in space group P-1.", "The crystal has moments on Cu, which has no U, and in our tests on such compounds the gap in r²SCAN+U was typically a third of HSE06's."]}, "run_times": {"this_property": ["HSE06 single point with band energies (22 atoms, 30 k-points, bands at 4 k-points, spin-polarised): 78 s on 16 vCPUs (AMD EPYC).", "r²SCAN+U single point with independent-particle optics, 2 runs (22 atoms, 180 k-points, spin-polarised): 37 s (1 k-point for the optics, 38 empty bands) and 15 min (66 empty bands) on 16 vCPUs (AMD EPYC).", "Together these used 4.6 vCPU-hours."]}}